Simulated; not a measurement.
{"formula": "BaUNpS6", "space_group": "P-31c", "property": "Bader charges", "method": {"name": "r²SCAN+rVV10, with Bader's analysis of the density", "program": "our DFT code", "known_error": "In our tests on over 100 crystals, our DFT code's and VASP's mean charges of an element differed by 0.01 e in the median, and by about 0.3 e at most, in perchlorates, where our DFT code's match a calculation with all the electrons."}, "notes": ["A Bader charge is not an oxidation state: in a salt it's usually smaller, and in an alloy it also counts how the atoms share the space.", "Our own script averages the atoms' charges, and gives any maximum of the density on a bond between two like atoms of a non-metal or metalloid to those atoms.", "The values leave out spin–orbit coupling.", "The remaining notes are on the crystal's structure and ground state.", "A partly filled 5f shell has several states in r²SCAN, and a calculation can end in one that is up to 0.1 eV per atom above the lowest, with another gap and another ranking of the magnetic orders.", "The ground state's moments on neptunium are the spins alone, without the orbital moments that spin–orbit coupling brings. The real moments on neptunium, and their order, may be quite different, or they may vanish.", "r²SCAN puts the filled 5f levels of neptunium too high and the empty ones too low, so the real gap may be much wider than r²SCAN's.", "The ground state's two gaps alone don't show whether spin–orbit coupling has inverted the bands.", "With spin–orbit coupling a gap in r²SCAN+rVV10 is usually too narrow, unless the bands are inverted, so it needn't be nearer the real one than the gap without.", "r²SCAN+rVV10 can choose the wrong magnetic order, or give one to a crystal that really has none."], "caution": "The crystal's structure or ground state is in some doubt; see the notes after the results.", "values": {"mean_charges_e": {"Ba": 1.58, "U": 2.2, "Np": 2.05, "S": -0.97}, "mean_basin_volumes_Å3": {"Ba": 28.6, "U": 17.4, "Np": 19.2, "S": 33.0}}, "structure": {"cell": {"a": 6.942, "c": 12.665}, "sites": [["Ba", "2b", 0, 0, 0], ["U", "2c", "1/3", "2/3", 0.25], ["Np", "2d", "2/3", "1/3", 0.25], ["S", "12i", 0.013, 0.3891, 0.1346]], "relaxed_in": "r²SCAN+rVV10", "starting_structure": "a calculated one from the Alexandria database"}, "ground_state": {"method": "r²SCAN+rVV10", "program": "our DFT code", "energy_above_hull_meV_per_atom": 120, "magnetic_order": "antiferromagnetic"}, "notes_on_the_results": {"notes": ["The remaining notes are on the crystal's structure and ground state.", "Against the structure on which the magnetic orders were first compared, the lowest one's relaxation strains the crystal by up to 1.2%."]}, "run_times": {"this_property": ["Our DFT code, r²SCAN+rVV10 single point with Bader charges (18 atoms, 96 k-points, spin-polarised): 13 min on 16 vCPUs (Intel Xeon)."]}}